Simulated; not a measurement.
{"formula": "Mg3BiN", "space_group": "C2/m", "property": "relaxed structure and formation energy", "method": {"name": "r²SCAN", "program": "our DFT code", "known_error": "On compounds other than oxides and halides in our tests, it missed measured formation enthalpies by 0.06 eV per atom and volumes by 1.6% on average. Its competing phases and elements may have used any of our builds. Put on one zero, their energies agreed within 0.13 meV per atom in nine of ten, but about one magnetic run in fifty ended in another state."}, "notes": ["A learned potential took the relaxation's first steps, and DFT finished it. No distortion of lower symmetry was looked for, except any that an order of spins or orbitals brings, so the crystal may be unstable against one.", "The values with spin–orbit coupling rest on a further run, with no atom moved. All the others leave it out. In our tests on six compounds, our DFT code and VASP differed by 0.01 eV per atom on average in the coupling's effect on the formation energy.", "The hull is built from a list of measured and predicted phases of these elements, in the same method. Most of those were relaxed by a learned potential and then loosely by DFT, which in a few left the potential's cell as it was.", "Without spin–orbit coupling, which lowers free atoms of Tl, Pb, Bi and Po, the cohesive energy is too high.", "The states at the Fermi level are averaged over about 0.1 eV.", "A label such as Mg1 counts that element's sites, in the structure's order.", "The formation energy is relative to hcp Mg, rhombohedral Bi and N₂ molecules."], "values": {"formation_energy_eV_per_atom": -0.506, "energy_above_hull_meV_per_atom": 129, "cohesive_energy_eV_per_atom": 2.95, "band_gap_eV": 0.0, "states_at_fermi_level_per_eV_per_atom": 0.19, "unenhanced_sommerfeld_coefficient_mJ_per_K2_per_mol_of_atoms": 0.45, "density_g_per_cm3": 5.06, "volume_Å3_per_atom": 19.41, "magnetic_order": "none", "formation_energy_with_spin_orbit_eV_per_atom": -0.492, "band_gap_with_spin_orbit_eV": 0.0, "states_at_fermi_level_with_spin_orbit_per_eV_per_atom": 0.2, "dimensions_of_bonding": 3, "is_polar": false, "nearest_neighbours_Å": {"Mg–N": 2.09, "Mg–Bi": 2.97}, "neighbours": {"Mg1": "3 N (1 at 2.09 and 2 at 2.15 Å), 10 Mg (3 at 2.75 to 2.78 and 7 at 3.19 to 3.59 Å) and 2 Bi at 3.18 Å", "Mg2": "5 Bi (1 at 2.97, 2 at 3.25 and 2 at 3.26 Å) and 5 Mg (2 at 3.32, 1 at 3.59 and 2 at 3.60 Å)", "Mg3": "3 N (1 at 2.11 and 2 at 2.15 Å), 11 Mg (3 at 2.73 to 2.78 and 8 at 3.19 to 3.60 Å) and 1 Bi at 3.14 Å", "Bi": "8 Mg at 2.97 to 3.26 Å and 2 Bi at 3.32 Å", "N1": "6 Mg (2 at 2.09 and 4 at 2.15 Å) [NMg₆ octahedron, angles 79 to 101°]", "N2": "6 Mg (2 at 2.11 and 4 at 2.15 Å) [NMg₆ octahedron, angles 79 to 101°]"}, "lowest_mixture_of_other_formulas": [{"formula": "Mg3Bi2", "space_group": "Ia-3", "share_of_atoms": 0.5, "formation_energy_eV_per_atom": -0.324, "structure_is_from": "the Materials Project"}, {"formula": "Mg3N2", "space_group": "Ia-3", "share_of_atoms": 0.5, "formation_energy_eV_per_atom": -0.922, "structure_is_from": "the Materials Project"}], "energy_above_that_mixture_meV_per_atom": 117}, "structure": {"cell": {"a": 21.353, "b": 3.319, "c": 5.504, "beta": 95.66}, "sites": [["Mg", "4i", 0.0476, 0, 0.3494], ["Mg", "4i", 0.1922, 0, 0.7421], ["Mg", "4i", 0.4519, 0, 0.1454], ["Bi", "4i", 0.3318, 0, 0.7682], ["N", "2a", 0, 0, 0], ["N", "2d", 0, 0.5, 0.5]], "relaxed_in": "r²SCAN", "before_relaxation": {"source": "a calculated one from the Alexandria database", "space_group": "C2/m", "cell": {"a": 21.631, "b": 3.319, "c": 5.576, "beta": 96.1}, "sites": [["Mg", "4i", 0.0475, 0, 0.3509], ["Mg", "4i", 0.1903, 0, 0.7474], ["Mg", "4i", 0.4518, 0, 0.1439], ["Bi", "4i", 0.331, 0, 0.7637], ["N", "2a", 0, 0, 0], ["N", "2d", 0, 0.5, 0.5]]}}, "notes_on_the_results": {"notes": ["Through their 3 N, Mg1 and Mg3 each share edges with 3 Mg, and corners with 9 Mg (Mg–N–Mg 98 to 180°). That count leaves out Bi.", "The crystal lies 129 meV per atom above another structure of this formula, one built by analogy with a form of Mg₃SbN, in space group Pm-3m. That structure has a formation energy of −0.635 eV per atom and 17.0 Å³ per atom, and is listed with 5 atoms in its primitive cell. On its own mesh of k-points, that structure's gap is 1.1 eV in r²SCAN.", "No lower state came from starting with parallel or opposed spins. The first, coarse run had moments, which died in the relaxation."]}, "run_times": {"relaxation_and_ground_state": ["The learned potential PET-MAD, first guess at the structure, which DFT may not use (10 atoms): 12 s on 4 vCPUs (Intel Xeon).", "Our DFT code, r²SCAN single point, 3 runs (10 atoms): from 14 s (288 k-points, light settings) to 18 s (48 k-points, spin-polarised) on 4 vCPUs (Intel Xeon), summing to 48 s.", "Our DFT code, r²SCAN single point, 8 runs: from 4 s (10 atoms, 192 k-points, spin-polarised, light settings) to 28 s (20 atoms, 96 k-points, spin-polarised, light settings) on 16 vCPUs, summing to 2.2 min.", "Our DFT code, r²SCAN relaxation, 3 runs (10 atoms): from 11 s (225 k-points, spin-polarised, 5 steps) to 27 s (512 k-points, 6 steps) on 16 vCPUs, summing to 49 s.", "Our DFT code, r²SCAN single point with band energies (10 atoms, 288 k-points, bands at 314 k-points): 24 s on 16 vCPUs (Intel Xeon).", "Our DFT code, r²SCAN single point with density of states (10 atoms, 120 k-points, 960-point k-mesh for the density of states): 14 s on 16 vCPUs (Intel Xeon).", "Our DFT code, r²SCAN+SOC single point with density of states (10 atoms, 120 k-points, 960-point k-mesh for the density of states): 35 s on 16 vCPUs (Intel Xeon).", "Together these used 71 vCPU-minutes."]}}